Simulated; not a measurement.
{"formula": "CaZrO3", "space_group": "Pnma", "property": "point defect", "of": {"defect": "Al on Zr's site"}, "method": {"name": "r²SCAN supercell at one k-point, searched from several starting structures in PBEsol, corrected for its size, and set against HSE06's band edges, with the energies of the states that are stable or nearly so from a larger supercell of 200 atoms", "program": "VASP 6.6.1, with our DFT code for the band edges and the permittivity, and pydefect 0.10.1 for the correction", "known_error": "Twenty-four acceptors' levels were 0.26 eV from measured ones on average, and mostly too deep, and localised holes were up to 0.8 eV too deep; formation energies were 0.5 eV off for Schottky and Frenkel pairs, nearly all in halides, and a like calculation of neutral oxygen vacancies was 0.8 eV off; those tests had no larger supercell, with which 21 acceptors' error fell from 0.22 to 0.16 eV."}, "notes": ["Charges from +3 to −1 were calculated, in a supercell of 80 atoms whose images lie 11.2 Å apart. There, at one mean-value k-point, away from Γ, VASP relaxed 37 defect structures with PBEsol, and then, with r²SCAN, the best at each charge that the defect held. A relaxation stops, often at its first step in the second functional, once it is predicted to gain under 4 meV more in the first or 8 meV in the second, and that gain is counted. One that runs out of steps may have up to 50 meV left. The size correction (after Kumagai and Oba) uses a static permittivity of 29 to 53 by axis.", "This Al has no valence electron left to give once the defect's charge is −1, so at +3 the further holes are on the host's atoms, some of which may have formed a new bond. Only the nearest neighbours are listed, so longer bonds may be left out. HSE06 often makes so wide a gap too narrow, by a few tenths of an eV or, in the widest, by over 2 eV, so levels may lie further from one edge or both than is given, and one just inside the true gap may be missed. The edges' error also passes into the formation energies of charged states, and of those with a shallow or localised carrier.", "The remaining notes are on the crystal's structure and ground state.", "The gap in r²SCAN is typically 20 to 30% too narrow, by our tests."], "caution": "Some of these results are doubtful; see the notes after them.", "values": {"host_band_gap_eV": 5.64, "stable_charges": [3, 0, -1], "further_charges_may_be_stable": true, "transition_levels": [{"charges": "+3/0", "above_valence_band_eV": null, "below_conduction_band_eV": null}, {"charges": "0/-1", "above_valence_band_eV": 1.24, "below_conduction_band_eV": 4.4, "kind": "hole localised at the defect"}], "formation_energy_with_fermi_level_at_valence_band_top_eV": {"+3": -1.2, "+2": -0.08, "+1": 0.89, "0": 1.86, "-1": 3.1}, "formation_energy_with_fermi_level_in_mid_gap_eV": 0.28, "growth_for_these_energies": {"favours_the_defect": "most", "chemical_potentials_from_elements_at_0_K_eV": {"Al": -6.75, "Zr": -9.29}, "in_equilibrium_with": ["O₂ gas at 1000 K and 1 bar", "solid Ca₂ZrO₄ (structure by analogy)", "solid Ca₅Al₆O₁₄ from the Materials Project"]}, "unpaired_electrons": {"+3": 0, "0": 1, "-1": 0}, "capture_of_a_carrier": {"charge_before": 0, "captures": "electron", "zero_phonon_line_eV": 4.4, "relaxation_energy_eV": 1.33, "mean_phonon_energy_meV": 56, "huang_rhys_factor": 23.7, "classical_barrier_to_nonradiative_capture_eV": 1.77, "emission_peak_if_radiative_eV": 3.07, "emission_width_at_300_K_eV": 0.72}}, "structure": {"cell": {"a": 5.771, "b": 8.013, "c": 5.579}, "sites": [["Ca", "4c", 0.0516, 0.25, 0.4862], ["Zr", "4a", 0, 0, 0], ["O", "4c", 0.4583, 0.25, 0.6078], ["O", "8d", 0.2002, 0.5573, 0.6975]], "relaxed_in": "r²SCAN", "starting_structure": "a measured one from the Crystallography Open Database"}, "ground_state": {"method": "r²SCAN", "program": "our DFT code", "energy_above_hull_meV_per_atom": 0, "magnetic_order": "none"}, "notes_on_the_results": {"notes": ["Aligned by the mean electrostatic potential, HSE06's valence-band top lies 0.73 eV below r²SCAN's, and its conduction-band bottom 0.34 eV above r²SCAN's, whose gap is 4.57 eV with the supercell's settings. Unless it is said below, a deep level stays put while those edges move, so its depth changes by that edge's shift.", "With r²SCAN, VASP also relaxed the states that are stable or nearly so in a larger supercell, of 200 atoms whose images lie 14.9 Å apart, and corrected them likewise. That changed their energies by +0.08 eV at +3, +0.05 eV at +2, +0.01 eV at +1, −0.05 eV at 0, −0.05 eV at 0 with the hole trapped and −0.06 eV at −1. The results include those changes, while the structures, the relaxation that follows a capture and any other state's energy are the first cell's. Counting from the valence-band top, the first cell alone gave (+3/0) unsettled at 1.06 eV; (0/−1) at 1.25 eV.", "The level (+3/0) isn't settled, since if the localised hole comes out too deep, it comes out too near the valence band. The crossing (+3/−1) doesn't depend on that, and lies 1.08 eV above the valence-band top. At the level (0/−1) the hole is localised on a single O (one with 1 Al, 2 Ca and 1 Zr neighbours). Its energy is taken from the orbital that it empties, in the distorted cell with that orbital filled, since r²SCAN would spread it out, and moves with the valence-band top from r²SCAN to HSE06.", "At a charge of −1, it has 6 O at 1.99 Å, where Zr had 6 O at 2.10 Å. At a charge of +3, it has 4 O at 1.73 to 1.93 Å, where Zr had 6 O at 2.10 Å (of which 2 O are now 2.48 to 2.58 Å away), and lies 0.8 Å off the site, and one O atom has moved 1.8 Å off its site. At a charge of 0 the defect has the localised hole. 66% of its orbital is on one O, with 18% on another O nearby. The first O's bond to Al, of 1.99 Å, shortens by 0.05 Å, its bond to Zr, of 2.09 Å, lengthens by 0.33 Å, and its 2 bonds to Ca, of 2.35 to 2.40 Å, lengthen by 0.05 Å. The O moves 0.20 Å relative to those neighbours.", "At a charge of +1 it or the atoms near it can rearrange, but the best such structure that was found misses being stable by 0.05 eV where it comes nearest: it has 6 O at 1.82 to 2.07 Å, where Zr had 6 O at 2.10 Å, and lies 0.3 Å off the site, and one O atom has moved 0.9 Å off its site.", "At a charge of 0 the defect can capture an electron from the conduction-band bottom, which frees 4.40 eV. The atoms then move, by 2.4 amu^½ Å in mass-weighted distance, and give 1.33 eV to phonons, so the emission peaks at 3.07 eV. Of that relaxation, 0.41 eV is the correction for the cell's size, mostly for the ions' polarisation beyond it. The motion and its forces are only those within the cell. By the forces that set off that motion, the phonons' mean energy is 56 meV, and so the Huang–Rhys factor is 24. That makes the band 0.64 eV wide at half its height in the cold, and 0.72 eV at 300 K. The two states' parabolas cross 1.8 eV up, which is the classical barrier to capture without light. Any error in HSE06's gap passes into these energies. Stiff modes rule the phonons' mean energy, so the Huang–Rhys factor is a lower bound. In our tests in GaN, this method's emission peaks were 0.15 to 0.9 eV too low.", "By this method a hole also traps itself in the perfect crystal, by 0.69 eV, so no more than the rest of its depth binds it to the defect.", "These numbers aren't settled, and are only for information. Counted from the valence-band top, the runs put the level (+3/0) at 1.02 eV.", "O₂ is taken as no richer than at 1000 K and 1 bar, and all else is at 0 K. With the Fermi level less than 0.40 eV above the valence-band top, or less than 2.54 eV below the conduction-band bottom, its energy is below zero, so it would form until it had pushed the Fermi level back.", "The remaining notes are on the crystal's structure and ground state.", "Learned potentials relaxed some other structures of this formula and put them higher, and DFT didn't calculate them, so one may still be lower."]}, "run_times": {"this_property": ["Our DFT code, r²SCAN single point (20 atoms, 36 k-points): 9 s on 4 vCPUs (Intel Xeon 6975P-C).", "Our DFT code, HSE06 single point with band energies (20 atoms, 24 k-points, bands at 5 k-points): 79 s on 16 vCPUs (Intel Xeon).", "Our DFT code, r²SCAN single point with band energies (20 atoms, 90 k-points, bands at 4 k-points): 9 s on 4 vCPUs (AMD EPYC 9R45).", "Our DFT code, r²SCAN DFPT Γ-point phonons, permittivity and Born charges with their ground state (20 atoms, 36 k-points, further k-points of its own for the field's response): 32 s on 16 vCPUs (AMD EPYC).", "pydefect, finite-size charge corrections, 49 runs: 2 to 3 s each on 4 vCPUs, summing to 2.0 min.", "Its runs, timed or not, include those on the perfect crystal, and any on an element, but not those behind its hull of competing phases."]}}